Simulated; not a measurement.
{"formula": "C13H13NOS", "space_group": "Pc", "property": "spin–orbit splittings at the band edges", "method": {"name": "r²SCAN with spin–orbit coupling", "program": "dft", "known_error": "In our tests on 11 semiconductors with no atom heavier than tellurium, r²SCAN's split-off energies were typically 5% under the measured ones (in Carrier and Wei, arXiv:cond-mat/0403409), while its gaps are usually too narrow, and its spin splittings have had only one test against measurement (Sakano et al., arXiv:1205.3005)."}, "notes": ["The bands, and so the gap, were made self-consistent with spin–orbit coupling, with no atom moved.", "Coordinates of k are in the reciprocal axes of the conventional cell.", "The remaining notes are on the crystal's structure and ground state.", "In a crystal of molecules, the gap in r²SCAN+rVV10 was typically 35 to 45% narrower than by G₀W₀ in our tests."], "values": {"r²SCAN_gap_without_the_coupling_eV": 3.36, "r²SCAN_gap_with_the_coupling_eV": 3.36, "valence_top_at": "zone-boundary point k = (0, 0.5, 0)", "conduction_bottom_at": "Γ", "valence_spin_splitting_meV": 0, "valence_spin_splitting_coefficient_α_eV_Å": "under 0.05", "conduction_spin_splitting_meV": 0, "conduction_spin_splitting_coefficient_α_eV_Å": "under 0.05"}, "structure": {"cell": {"a": 13.699, "b": 5.107, "c": 8.086, "beta": 106.77}, "sites": [["C", "2a", 0, 0.0333, 0], ["C", "2a", 0.0103, 0.4164, 0.8349], ["C", "2a", 0.0579, 0.199, 0.9288], ["C", "2a", 0.1691, 0.1502, 0.9573], ["C", "2a", 0.3669, 0.2925, 0.1467], ["C", "2a", 0.4144, 0.4672, 0.0619], ["C", "2a", 0.423, 0.0833, 0.238], ["C", "2a", 0.516, 0.4359, 0.0685], ["C", "2a", 0.5247, 0.0518, 0.2455], ["C", "2a", 0.5723, 0.2286, 0.1619], ["C", "2a", 0.8511, 0.2987, 0.8846], ["C", "2a", 0.8972, 0.0805, 0.9784], ["C", "2a", 0.9077, 0.4655, 0.8116], ["H", "2a", 0.0354, 0.1373, 0.5723], ["H", "2a", 0.054, 0.4502, 0.2791], ["H", "2a", 0.1887, 0.0557, 0.4848], ["H", "2a", 0.1941, 0.213, 0.847], ["H", "2a", 0.3714, 0.3689, 0.4923], ["H", "2a", 0.3871, 0.0551, 0.8041], ["H", "2a", 0.552, 0.4249, 0.5028], ["H", "2a", 0.5676, 0.1124, 0.815], ["H", "2a", 0.6964, 0.2529, 0.0702], ["H", "2a", 0.7062, 0.0312, 0.2268], ["H", "2a", 0.7288, 0.5134, 0.8044], ["H", "2a", 0.8533, 0.0514, 0.5347], ["H", "2a", 0.8725, 0.3642, 0.2392], ["O", "2a", 0.7498, 0.3431, 0.866], ["N", "2a", 0.6773, 0.2082, 0.1798], ["S", "2a", 0.239, 0.3467, 0.145]], "relaxed_in": "r²SCAN+rVV10", "starting_structure": "a measured one from the Crystallography Open Database"}, "ground_state": {"method": "r²SCAN+rVV10", "program": "dft", "energy_above_hull_meV_per_atom": 157, "magnetic_order": "none"}, "notes_on_the_results": {"notes": ["Without the coupling, neither edge is a threefold level that lies clear of the other bands, so no split-off energy is given.", "Spins at the valence edge: the band's two branches lie within 1 meV of each other. Near the zone-boundary point k = (0, 0.5, 0) they have no splitting that is linear in k, or one with a coefficient under 0.05 eV Å. The fit gives about 0.019, which is too small to be resolved here.", "Spins at the conduction edge: the band's two branches lie within 1 meV of each other. Near Γ they have no splitting that is linear in k, or one with a coefficient under 0.05 eV Å."]}, "run_times": {"this_property": ["r²SCAN single point, 2 runs (58 atoms): 13 s (18 k-points) and 41 s (80 k-points) on 16 vCPUs (Intel Xeon).", "r²SCAN single point with band energies, 2 runs (58 atoms, 18 k-points): 25 s (bands at 21 k-points) and 49 s (bands at 54 k-points) on 16 vCPUs (Intel Xeon).", "r²SCAN+SOC single point with band energies (58 atoms, 18 k-points, with a search for the band edges over many further k-points): 2.7 min on 16 vCPUs (Intel Xeon).", "Together these used 77 vCPU-minutes."]}}